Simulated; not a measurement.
{"layers_of": "Cp", "formula": "C5H5", "series": "Only the coverage changes.", "abbreviations": {"Cp": "cyclopentadienyl, C5H5"}, "face": "W(110)", "about": "Part of a network of reactions for the thermal atomic layer deposition of W on itself. The slab was cut from the crystal at rev-vdW-DF2's lattice (a = 3.172 Å), and is 6.7 Å thick, with its lowest 50% of atoms held. In rev-vdW-DF2's tests of this slab with Cl, CO and an adatom, a finer k-mesh than the energies' moved an energy of adsorption by up to 0.04 eV (2.1%), a wider cell (where the site was the same) by 0.010 eV (0.5%), and more held layers by 0.02 eV (0.8%), where the percentages are of those energies' mean size.", "method": "Plane-wave PAW DFT in our DFT code. rev-vdW-DF2 made the structures and vibrations, from starts that learned potentials proposed, and r²SCAN+rVV10, optB88-vdW and RPBE are single points on those structures. optB88-vdW is close kin to rev-vdW-DF2, so their agreement shows little. RPBE has no dispersion, so it binds large fragments too weakly, to the slab and to each other. A star marks what is adsorbed. Energies are electronic, with no zero-point energy unless they say so. PET-MAD ran with D3 dispersion. The slab is W64, with its lowest 32 atoms held, in a cell of 1.14 nm² by 25 Å, with a dipole correction. Its k-mesh is 3×3 for structures and 3×3 for energies, which are extrapolated from a Gaussian smearing of 0.2 eV. Each energy had a search for lower electronic states. rev-vdW-DF2's also tested for a magnet, and the other methods have spin only where it found one. Each layer is the lowest that was found with every copy whole and touching the slab, and with no atom of the slab over about 1.8 Å from its site. It has to repeat with the cell, so an order that doesn't fit is missed. Copies may not come within bonding distance, of about 1.25 single bonds, except by metal, Si or B atoms, or as bare P. Nothing here tests a layer against breaking up, or against a compound of the film. The cell holds only a few copies, and some counts can't pack evenly in it. So where the binding jumps, and by how much, depends on the cell as well as on the ligand. ", "known_errors": ["Against 9 binding energies of H, O and small molecules on Ru, Rh and Ir, derived from measurements, the mean absolute error was 0.33 eV (29% of the mean size) in rev-vdW-DF2, 0.49 (43%) in r²SCAN+rVV10, 0.33 (29%) in optB88-vdW and 0.29 (25%) in RPBE. In rev-vdW-DF2, all of them were too strong. RPBE's error is mostly that of NH₃ and two alkanes, which it binds too weakly or not at all. In rev-vdW-DF2, 7 differences between them of over 0.2 eV (0.61 on average) were 25% off, and 100% had the right sign. So rev-vdW-DF2 missed our pass mark (0.2 eV and 25%, with differences under 50% off and 85% right in sign). Trends between faces are barely tested. No measured case had a halogen, a precursor or a large ligand, or was on Mo or a compound.", "Against the 7 densest layers seen in vacuum on Ru and Rh, the mean absolute error was 0.10 of a layer (17% of the mean size) in rev-vdW-DF2, 0.14 (23%) in r²SCAN+rVV10, 0.10 (17%) in optB88-vdW and 0.08 (14%) in RPBE. Ours end where one more molecule binds by under 30 kT, partly at assumed temperatures, and Cl's and Br's were 56% and 31% too dense in rev-vdW-DF2, though slow sticking may limit the measured ones. Against 2 measured falls of binding with coverage on Ru, the mean absolute error was 0.18 eV (41% of the mean size) in rev-vdW-DF2, 0.15 (34%) in r²SCAN+rVV10, 0.18 (40%) in optB88-vdW and 0.07 (16%) in RPBE. So rev-vdW-DF2 met our pass mark (20% in the layers, and 0.2 eV and 50% in the falls). No measured case was of a large ligand, or on Mo or a compound.", "For 42 random fragments and faces, a search twice as long from another seed differed by 0.010 eV a copy on average over 216 counts (4% of their mean change with coverage), and 0.24 at worst, where no atom of the slab had moved by over 0.8 Å. Where one had, it was 0.037 eV a copy on average over 69 counts (11% of their mean change with coverage), and 0.23 at worst.", "In 54 random cases with no spin in the narrower cells, VASP's r²SCAN+rVV10 gave the changes in a copy's mean energy with coverage within 0.011 eV of this program's on average (2.4% of their mean size), and 0.05 eV at worst."], "search": "At each count the learned potential PET-MAD began 48 to 96 relaxations, of ordered and random arrangements and of changes to the lowest. Another learned potential also ranked the lowest, with short anneals. DFT relaxed up to 4 of each count, and a lower one may exist.", "reaction": "5 CH4(g) → (Cp)* + 7.5 H2(g)", "how_to_read": "A further copy's energy is the mean for those added since the row before. Structures have z from the clean slab's highest atom, and leave out H. Distances between copies leave out H.", "clean_face_in_rev-vdW-DF2": {"sides_Å": [[10.99, 0.0], [-3.66, 10.36]], "repeats_of_its_smallest_cell": 16, "work_function_eV": 5.02, "highest_atoms_Å": "W 0.00 0.00 -2.17; W -0.92 2.59 -2.17; W -1.83 5.18 -2.17; W -2.75 7.77 -2.17; W 2.75 0.00 -2.17; W 1.83 2.59 -2.17; W 0.92 5.18 -2.17; W 0.00 7.77 -2.17; W 5.49 0.00 -2.17; W 4.58 2.59 -2.17; W 3.66 5.18 -2.17; W 2.75 7.77 -2.17; W 8.24 0.00 -2.17; W 7.32 2.59 -2.17; W 6.41 5.18 -2.17; W 5.49 7.77 -2.17; W 0.92 1.30 0.00; W 0.00 3.88 0.00; W -0.92 6.47 0.00; W -1.83 9.06 0.00; W 3.66 1.30 0.00; W 2.75 3.88 0.00; W 1.83 6.47 0.00; W 0.92 9.06 0.00; W 6.41 1.29 0.00; W 5.49 3.89 0.00; W 4.58 6.47 0.00; W 3.66 9.06 0.00; W 9.16 1.29 0.00; W 8.24 3.88 0.00; W 7.32 6.47 0.00; W 6.41 9.06 0.00"}, "layers": [{"copies": 1, "per_nm²": 0.9, "each_further_copy_eV": {"rev-vdW-DF2": 3.51, "r²SCAN+rVV10": 3.92, "optB88-vdW": 3.7, "RPBE": 5.33, "range": "1.82 eV, 44% of their mean size (0.41 eV without RPBE)", "signs": "agree"}, "in_rev-vdW-DF2": {"copies_by_their_bonds": {"C to 1 W; C to 2 W (×4)": 1}, "bonds_to_the_slab_Å": {"C–W": "2.22 to 2.52"}, "mean_bader_charge_e": -1.03, "work_function_eV": 4.28, "largest_move_of_a_slab_atom_Å": 0.12, "structure_Å": "C -1.96 2.42 2.03; C -1.48 3.83 2.12; C -0.04 3.83 2.32; C 0.44 2.47 2.12; C -0.73 1.55 2.03"}}, {"copies": 2, "per_nm²": 1.8, "each_further_copy_eV": {"rev-vdW-DF2": 3.58, "r²SCAN+rVV10": 4.04, "optB88-vdW": 3.74, "RPBE": 5.45, "range": "1.87 eV, 44% of their mean size (0.46 eV without RPBE)", "signs": "agree"}, "mean_of_all_copies_eV": {"rev-vdW-DF2": 3.55, "r²SCAN+rVV10": 3.98, "optB88-vdW": 3.72, "RPBE": 5.39}, "in_rev-vdW-DF2": {"copies_by_their_bonds": {"C to 1 W; C to 2 W (×4)": 2}, "bonds_to_the_slab_Å": {"C–W": "2.21 to 2.53"}, "to_the_nearest_other_copy_Å": "4.14", "mean_bader_charge_e": -1.12, "work_function_eV": 3.75, "largest_move_of_a_slab_atom_Å": 0.11, "structure_Å": "C -0.12 5.02 2.03; C 0.36 6.43 2.11; C 1.81 6.45 2.29; C 2.28 5.08 2.11; C 1.12 4.15 2.03; C 7.20 -0.16 2.03; C 7.68 1.25 2.11; C 9.13 1.27 2.29; C 9.60 -0.10 2.11; C 8.44 -1.03 2.03"}}, {"copies": 3, "per_nm²": 2.6, "each_further_copy_eV": {"rev-vdW-DF2": 3.63, "r²SCAN+rVV10": 4.05, "optB88-vdW": 3.81, "RPBE": 5.83, "range": "2.20 eV, 51% of their mean size (0.42 eV without RPBE)", "signs": "agree"}, "mean_of_all_copies_eV": {"rev-vdW-DF2": 3.58, "r²SCAN+rVV10": 4.0, "optB88-vdW": 3.75, "RPBE": 5.54}, "in_rev-vdW-DF2": {"copies_by_their_bonds": {"C to 1 W (×2); C to 2 W (×2); C to 3 W": 1, "C to 1 W; C to 2 W (×4)": 1, "C to 1 W (×2); C to 2 W; C to 3 W (×2)": 1}, "bonds_to_the_slab_Å": {"C–W": "2.12 to 2.66"}, "to_the_nearest_other_copy_Å": "3.29 to 3.33", "mean_bader_charge_e": -1.23, "work_function_eV": 3.55, "largest_move_of_a_slab_atom_Å": 0.16, "structure_Å": "C 2.40 11.36 2.21; C 1.02 10.87 1.94; C 0.93 9.42 2.22; C 2.31 8.95 2.15; C 3.22 10.12 2.13; C -1.94 2.45 2.02; C -1.40 3.84 2.11; C 0.04 3.81 2.31; C 0.46 2.42 2.09; C -0.73 1.53 2.01; C 3.41 5.54 1.92; C 4.00 4.12 2.00; C 5.49 4.28 2.22; C 5.75 5.73 1.98; C 4.51 6.50 2.19"}}, {"copies": 4, "per_nm²": 3.5, "each_further_copy_eV": {"rev-vdW-DF2": 3.39, "r²SCAN+rVV10": 3.84, "optB88-vdW": 3.53, "RPBE": 5.81, "range": "2.42 eV, 58% of their mean size (0.45 eV without RPBE)", "signs": "agree"}, "mean_of_all_copies_eV": {"rev-vdW-DF2": 3.53, "r²SCAN+rVV10": 3.96, "optB88-vdW": 3.7, "RPBE": 5.61}, "in_rev-vdW-DF2": {"copies_by_their_bonds": {"C to 1 W (×2); C to 2 W (×2); C to 3 W": 4}, "bonds_to_the_slab_Å": {"C–W": "2.14 to 2.61"}, "to_the_nearest_other_copy_Å": "3.31", "mean_bader_charge_e": -1.23, "work_function_eV": 3.56, "largest_move_of_a_slab_atom_Å": 0.1, "structure_Å": "C -3.05 11.43 2.21; C -4.42 10.91 1.93; C -4.48 9.44 2.20; C -3.07 9.02 2.11; C -2.20 10.22 2.11; C 4.27 6.25 2.21; C 2.91 5.73 1.93; C 2.84 4.26 2.20; C 4.25 3.84 2.11; C 5.12 5.04 2.11; C 1.03 9.42 2.21; C 1.06 10.89 1.93; C 2.42 11.44 2.20; C 3.29 10.25 2.11; C 2.44 9.03 2.11; C -2.64 4.25 2.21; C -2.60 5.71 1.93; C -1.24 6.26 2.20; C -0.37 5.07 2.11; C -1.22 3.85 2.11"}}, {"copies": 5, "per_nm²": 4.4, "each_further_copy_eV": {"rev-vdW-DF2": 9.31, "r²SCAN+rVV10": 10.19, "optB88-vdW": 9.14, "RPBE": 10.97, "range": "1.83 eV, 18% of their mean size (1.05 eV without RPBE)", "signs": "agree"}, "mean_of_all_copies_eV": {"rev-vdW-DF2": 4.69, "r²SCAN+rVV10": 5.21, "optB88-vdW": 4.78, "RPBE": 6.68}, "in_rev-vdW-DF2": {"copies_by_their_bonds": {"C to 1 W (×2); C to 3 W; H to 1 W": 1, "C to 1 W; C to 3 W; H to 1 W": 1, "C to 1 W; C to 2 W; H to 1 W (×2)": 1, "C to 1 W; C to 2 W (×4)": 1, "C to 1 W (×2); C to 2 W (×3)": 1}, "bonds_to_the_slab_Å": {"C–W": "2.15 to 2.59", "H–W": "1.93 to 2.01"}, "to_the_nearest_other_copy_Å": "2.98 to 3.07", "mean_bader_charge_e": -0.91, "work_function_eV": 3.71, "largest_move_of_a_slab_atom_Å": 0.31, "structure_Å": "C 0.47 -0.59 1.82; C 0.74 0.76 2.41; C 1.69 0.54 3.49; C 2.08 -0.77 3.52; C 1.46 -1.49 2.45; C 2.22 5.99 3.65; C 2.55 4.64 3.88; C 2.11 3.87 2.81; C 1.46 4.73 1.83; C 1.59 6.10 2.40; C 8.88 2.17 2.27; C 8.42 2.17 3.61; C 8.91 3.34 4.25; C 9.67 4.07 3.37; C 9.68 3.39 2.08; C 7.38 5.60 2.02; C 6.58 4.34 2.02; C 5.13 4.78 2.02; C 5.04 6.23 2.25; C 6.40 6.74 2.01; C 4.60 0.35 1.96; C 4.73 -1.09 2.22; C 6.16 -1.34 2.13; C 6.88 -0.08 2.10; C 5.90 1.03 2.14"}}], "denser_layers": "The search stopped once further copies bound over 3.5 eV more weakly than a lone one on PET-MAD. Beyond 4 in the cell further copies bind over 3.5 eV more weakly than a lone one in rev-vdW-DF2, so those rows are forced packings. A real layer may saturate well before that.", "unevenness": "In rev-vdW-DF2 these counts lie above patches of a thinner and a denser layer: 3 (0.14 eV a cell). Either the copies gather into islands, or the cell or the search missed a lower arrangement.", "whether_the_methods_agree_on_further_copies": {"margin_eV": 0.05, "on_each_member's_sign": {"agree": 5, "disagree": 0}, "on_each_pair's_order": {"agree": 5, "disagree": 2, "too_close_to_tell": 3}}, "run_times": ["a search for a fragment's layers with the learned potential PET-MAD (114 atoms): 1,310 s on 16 vCPUs (Intel Xeon).", "anneals by molecular dynamics, and relaxations with a learned potential, and not DFT, 5 runs (74 to 114 atoms): 63 to 159 s each on one shared H100.", "relaxations with a learned potential, and not DFT, 5 runs (74 to 114 atoms): 1 to 2 s each on one shared H100.", "rev-vdW-DF2 relaxation of a slab in our DFT code, 21 runs (64 to 114 atoms): 78 to 1,354 s each on 16 vCPUs (AMD EPYC, Intel Xeon).", "rev-vdW-DF2 single point on a slab in our DFT code, with a search for lower electronic states, 7 runs (64 to 114 atoms): 122 to 904 s each on 16 vCPUs (AMD EPYC, Intel Xeon).", "r²SCAN+rVV10 single point on a slab in our DFT code, with a search for lower electronic states, 6 runs (64 to 114 atoms): 137 to 326 s each on 16 vCPUs (AMD EPYC, Intel Xeon).", "optB88-vdW single point on a slab in our DFT code, with a search for lower electronic states, 6 runs (64 to 114 atoms): 45 to 294 s each on 16 vCPUs (AMD EPYC, Intel Xeon).", "RPBE single point on a slab in our DFT code, with a search for lower electronic states, 6 runs (64 to 114 atoms): 29 to 156 s each on 16 vCPUs (AMD EPYC, Intel Xeon)."]}